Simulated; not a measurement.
{"formula": "CaF2", "space_group": "P6_3/mmc", "property": "electric field gradients and quadrupole couplings", "method": {"name": "r²SCAN", "program": "dft", "known_error": "In our tests on 74 crystals, 83 quadrupole couplings of various elements lay typically 10% from the measured ones, and within 25% four times in five, though small ones can be far off."}, "notes": ["The gradients are for atoms at rest. Vzz is the tensor's principal value of largest size. A coupling is the size of eQVzz/h, for the isotope's tabulated quadrupole moment Q (Stone, IAEA, INDC(NDS)-0833, 2021). A site's number counts its element's sites in the structure's order.", "The remaining notes are on the crystal's structure and ground state.", "The gap of a halide in r²SCAN is typically 25 to 35% too narrow, by our tests."], "structure": {"cell": {"a": 3.861, "c": 5.579}, "sites": [["Ca", "2c", "1/3", "2/3", 0.25], ["F", "2a", 0, 0, 0], ["F", "2d", "1/3", "2/3", 0.75]], "relaxed_in": "r²SCAN", "starting_structure": "a calculated one from the Materials Cloud three-dimensional crystals database, as copied in the data set Massive Atomic Diversity"}, "values": {"sites": {"Ca": {"Vzz_1e21_V_per_m2": 5.85, "asymmetry": 0.0, "Vzz_axis": "along c", "isotope": "43Ca", "quadrupole_coupling_size_MHz": 5.77, "highest_NQR_line_MHz": 1.24}, "F1": {"Vzz_1e21_V_per_m2": -2.67, "asymmetry": 0.0}, "F2": {"Vzz_1e21_V_per_m2": 1.95, "asymmetry": 0.0}}}, "ground_state": {"method": "r²SCAN", "program": "dft", "energy_above_hull_meV_per_atom": 191, "magnetic_order": "none"}, "notes_on_the_results": {"notes": ["The remaining notes are on the crystal's structure and ground state.", "The crystal lies 191 meV per atom above another structure of this formula, a measured one (COD 2300449) in space group Fm-3m."]}, "run_times": {"this_property": ["r²SCAN single point with electric field gradients (6 atoms, 700 k-points): 3 s on 4 vCPUs (Intel Xeon)."]}}